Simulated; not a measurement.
{"series": "Core levels of the products of the adsorption of SO2 on the metals, nitrides and oxides that meet in selective deposition", "what_changes": "the surface", "about": "These values are gathered from the members' own records, and the series may have further members that aren't given here. A pair of members is compared in the methods that have both. The methods disagree on it if two put it in opposite orders, each by more than any stated margin, and it's otherwise too close to tell if one is within that margin. Signs are counted likewise. A percentage is null where the mean size is within the margin. Agreement between methods doesn't show that they're right.", "quantities": [{"quantity": "shift from free SO2's S bonded to 2 O, in eV", "methods_and_checks": ["Plane-wave PAW DFT in VASP 6.6.1, as the difference of total energies with and without a core hole, corrected on a surface for the hole's periodic images. Each functional takes the same structure, which r²SCAN+rVV10 in our DFT code relaxed, mostly from a learned potential's proposal. Each element's binding energies are tied to one measured line, so the functionals' agreement on their size shows little, and it's their changes between members that test them. The runs have a frozen core, and on our test molecules r²SCAN's 2p shifts of Al, Si, P and S were on average 6 to 7% larger than all-electron PySCF's, by up to 0.6 eV, and some metals' were off by as large a share or more. A small shift whose initial- and final-state parts nearly cancel can be off by a larger one. A member with unlike atoms of an element gives the sort that its note names. Unless the quantity names an element, that atom can be of another element from one member to the next, as the one that binds comes first. Outside metals each face has its own zero, its vacuum level, so a change of binding energy between faces includes that of their potentials, and spectra wouldn't show it as it stands. Members can differ in their site and coverage, and their own records have the known errors."], "members": [{"member": "bare Mo(110)", "note": "2p3/2 of S, bonded to 4 Mo of the surface; counted from free SO2's S bonded to 2 O", "r²SCAN": -8.61, "RPBE": -8.38, "PBEsol": -8.07}, {"member": "Si(100)-(2×1), with one H on each dimer atom", "note": "2p3/2 of S in O2S, bonded to 2 O, and to Si of the surface; counted from free SO2's S bonded to 2 O; its own record has a doubt; its sort is unchecked against measurements. Its energy was slow to settle, probably as electrons drifted into a level that the hole pulls down, so every functional's value may include some or all of that transfer.", "r²SCAN": -4.75, "HSE06": -4.89, "PBEsol": -4.69}, {"member": "amorphous SiO₂ with 4.1 OH per nm²", "note": "2p3/2 of S in O2S, bonded to 2 O, and to O of the surface; counted from free SO2's S bonded to 2 O; its sort is unchecked against measurements", "r²SCAN": -0.62, "HSE06": -0.58, "PBEsol": -0.73}, {"member": "α-cristobalite SiO₂(101) with 2.4 OSiMe₃ and 2.4 OH per nm²", "note": "2p3/2 of S in O2S, bonded to 2 O, and to C of the surface; counted from free SO2's S bonded to 2 O; its sort is unchecked against measurements", "r²SCAN": -3.31, "HSE06": -3.38, "PBEsol": -3.3}], "agreement": {"margin": 0.1, "all methods": {"on_each_member's_sign": {"agree": 4, "disagree": 0}, "on_each_pair's_order": {"agree": 6, "disagree": 0}}, "PBEsol against r²SCAN": {"on_each_member's_sign": {"agree": 4, "disagree": 0}, "on_each_pair's_order": {"agree": 6, "disagree": 0}, "mean_difference": 0.125, "mean_absolute_difference_as_percent_of_the_mean_size": 4.2, "mean_absolute_difference_in_changes_between_members_as_percent_of_their_mean_size": 7.9}, "HSE06 against r²SCAN": {"on_each_member's_sign": {"agree": 3, "disagree": 0}, "on_each_pair's_order": {"agree": 3, "disagree": 0}, "mean_difference": -0.0567, "mean_absolute_difference_as_percent_of_the_mean_size": 2.9, "mean_absolute_difference_in_changes_between_members_as_percent_of_their_mean_size": 4.4}}}, {"quantity": "shift from free SO2's O bonded to S, in eV", "methods_and_checks": ["Plane-wave PAW DFT in VASP 6.6.1, as the difference of total energies with and without a core hole, corrected on a surface for the hole's periodic images. Each functional takes the same structure, which r²SCAN+rVV10 in our DFT code relaxed, mostly from a learned potential's proposal. Each element's binding energies are tied to one measured line, so the functionals' agreement on their size shows little, and it's their changes between members that test them. The runs have a frozen core, and on our test molecules r²SCAN's 2p shifts of Al, Si, P and S were on average 6 to 7% larger than all-electron PySCF's, by up to 0.6 eV, and some metals' were off by as large a share or more. A small shift whose initial- and final-state parts nearly cancel can be off by a larger one. A member with unlike atoms of an element gives the sort that its note names. Unless the quantity names an element, that atom can be of another element from one member to the next, as the one that binds comes first. Outside metals each face has its own zero, its vacuum level, so a change of binding energy between faces includes that of their potentials, and spectra wouldn't show it as it stands. Members can differ in their site and coverage, and their own records have the known errors."], "members": [{"member": "bare Mo(110)", "note": "1s of O, bonded to 3 Mo of the surface; counted from free SO2's O bonded to S", "r²SCAN": -5.06, "RPBE": -5.03, "PBEsol": -4.73}, {"member": "Si(100)-(2×1), with one H on each dimer atom", "note": "1s of O in O2S, bonded to S, and to Si of the surface; counted from free SO2's O bonded to S; its sort is unchecked against measurements", "r²SCAN": -3.54, "HSE06": -3.62, "PBEsol": -3.58}, {"member": "amorphous SiO₂ with 4.1 OH per nm²", "note": "1s of O in O2S, bonded to S, and to Si of the surface; counted from free SO2's O bonded to S; its sort is unchecked against measurements", "r²SCAN": -0.85, "HSE06": -0.82, "PBEsol": -0.96}, {"member": "α-cristobalite SiO₂(101) with 2.4 OSiMe₃ and 2.4 OH per nm²", "note": "1s of O in O2S, bonded to S, and to Si of the surface; counted from free SO2's O bonded to S; its sort is unchecked against measurements", "r²SCAN": -2.84, "HSE06": -2.87, "PBEsol": -2.92}], "agreement": {"margin": 0.1, "all methods": {"on_each_member's_sign": {"agree": 4, "disagree": 0}, "on_each_pair's_order": {"agree": 6, "disagree": 0}}, "PBEsol against r²SCAN": {"on_each_member's_sign": {"agree": 4, "disagree": 0}, "on_each_pair's_order": {"agree": 6, "disagree": 0}, "mean_difference": 0.025, "mean_absolute_difference_as_percent_of_the_mean_size": 4.6, "mean_absolute_difference_in_changes_between_members_as_percent_of_their_mean_size": 10.2}, "HSE06 against r²SCAN": {"on_each_member's_sign": {"agree": 3, "disagree": 0}, "on_each_pair's_order": {"agree": 3, "disagree": 0}, "mean_difference": -0.0267, "mean_absolute_difference_as_percent_of_the_mean_size": 1.9, "mean_absolute_difference_in_changes_between_members_as_percent_of_their_mean_size": 4.1}}}, {"quantity": "shift from the substrate's own line, of a surface atom that the species has changed, in eV", "methods_and_checks": ["Plane-wave PAW DFT in VASP 6.6.1, as the difference of total energies with and without a core hole, corrected on a surface for the hole's periodic images. Each functional takes the same structure, which r²SCAN+rVV10 in our DFT code relaxed, mostly from a learned potential's proposal. Each element's binding energies are tied to one measured line, so the functionals' agreement on their size shows little, and it's their changes between members that test them. The runs have a frozen core, and on our test molecules r²SCAN's 2p shifts of Al, Si, P and S were on average 6 to 7% larger than all-electron PySCF's, by up to 0.6 eV, and some metals' were off by as large a share or more. A small shift whose initial- and final-state parts nearly cancel can be off by a larger one. A member with unlike atoms of an element gives the sort that its note names. Unless the quantity names an element, that atom can be of another element from one member to the next, as the one that binds comes first. Outside metals each face has its own zero, its vacuum level, so a change of binding energy between faces includes that of their potentials, and spectra wouldn't show it as it stands. Members can differ in their site and coverage, and their own records have the known errors."], "members": [{"member": "bare Mo(110)", "note": "3d5/2 of surface Mo bonded to 10 Mo, and to O of the species", "r²SCAN": -0.02, "RPBE": -0.05, "PBEsol": -0.05}, {"member": "Si(100)-(2×1), with one H on each dimer atom", "note": "2p3/2 of surface Si bonded to H and 2 Si, and to O of the species; its sort is unchecked against measurements", "r²SCAN": 1.2, "HSE06": 1.17, "PBEsol": 1.05}, {"member": "amorphous SiO₂ with 4.1 OH per nm²", "note": "2p3/2 of surface Si bonded to 3 O, and to O of the species; its sort is unchecked against measurements", "r²SCAN": 0.24, "HSE06": 0.24, "PBEsol": 0.25}, {"member": "α-cristobalite SiO₂(101) with 2.4 OSiMe₃ and 2.4 OH per nm²", "note": "2p3/2 of surface Si bonded to O and 2 C, and to O of the species; its sort is unchecked against measurements", "r²SCAN": -1.39, "HSE06": -1.4, "PBEsol": -1.25}], "agreement": {"margin": 0.1, "all methods": {"on_each_member's_sign": {"agree": 3, "disagree": 0, "too_close_to_tell": 1}, "on_each_pair's_order": {"agree": 6, "disagree": 0}}, "PBEsol against r²SCAN": {"on_each_member's_sign": {"agree": 3, "disagree": 0, "too_close_to_tell": 1}, "on_each_pair's_order": {"agree": 6, "disagree": 0}, "mean_difference": -0.0075, "mean_absolute_difference_as_percent_of_the_mean_size": 11.6, "mean_absolute_difference_in_changes_between_members_as_percent_of_their_mean_size": 11.3}, "HSE06 against r²SCAN": {"on_each_member's_sign": {"agree": 3, "disagree": 0}, "on_each_pair's_order": {"agree": 3, "disagree": 0}, "mean_difference": -0.0133, "mean_absolute_difference_as_percent_of_the_mean_size": 1.4, "mean_absolute_difference_in_changes_between_members_as_percent_of_their_mean_size": 1.2}}}, {"quantity": "S 2p3/2 binding energy from the clean face's vacuum level, in eV", "methods_and_checks": ["Plane-wave PAW DFT in VASP 6.6.1, as the difference of total energies with and without a core hole, corrected on a surface for the hole's periodic images. Each functional takes the same structure, which r²SCAN+rVV10 in our DFT code relaxed, mostly from a learned potential's proposal. Each element's binding energies are tied to one measured line, so the functionals' agreement on their size shows little, and it's their changes between members that test them. The runs have a frozen core, and on our test molecules r²SCAN's 2p shifts of Al, Si, P and S were on average 6 to 7% larger than all-electron PySCF's, by up to 0.6 eV, and some metals' were off by as large a share or more. A small shift whose initial- and final-state parts nearly cancel can be off by a larger one. A member with unlike atoms of an element gives the sort that its note names. Unless the quantity names an element, that atom can be of another element from one member to the next, as the one that binds comes first. Outside metals each face has its own zero, its vacuum level, so a change of binding energy between faces includes that of their potentials, and spectra wouldn't show it as it stands. Members can differ in their site and coverage, and their own records have the known errors."], "members": [{"member": "Si(100)-(2×1), with one H on each dimer atom", "note": "2p3/2 of S in O2S, bonded to 2 O, and to Si of the surface; its own record has a doubt; its sort is unchecked against measurements. Its energy was slow to settle, probably as electrons drifted into a level that the hole pulls down, so every functional's value may include some or all of that transfer.", "r²SCAN": 170.0, "HSE06": 170.08, "PBEsol": 169.85}, {"member": "amorphous SiO₂ with 4.1 OH per nm²", "note": "2p3/2 of S in O2S, bonded to 2 O, and to O of the surface; its sort is unchecked against measurements", "r²SCAN": 174.13, "HSE06": 174.39, "PBEsol": 173.81}, {"member": "α-cristobalite SiO₂(101) with 2.4 OSiMe₃ and 2.4 OH per nm²", "note": "2p3/2 of S in O2S, bonded to 2 O, and to C of the surface; its sort is unchecked against measurements", "r²SCAN": 171.44, "HSE06": 171.59, "PBEsol": 171.24}], "agreement": {"margin": 0.1, "all methods": {"on_each_member's_sign": {"agree": 3, "disagree": 0}, "on_each_pair's_order": {"agree": 3, "disagree": 0}}, "HSE06 against r²SCAN": {"on_each_member's_sign": {"agree": 3, "disagree": 0}, "on_each_pair's_order": {"agree": 3, "disagree": 0}, "mean_difference": 0.163, "mean_absolute_difference_as_percent_of_the_mean_size": 0.1, "mean_absolute_difference_in_changes_between_members_as_percent_of_their_mean_size": 4.4}, "PBEsol against r²SCAN": {"on_each_member's_sign": {"agree": 3, "disagree": 0}, "on_each_pair's_order": {"agree": 3, "disagree": 0}, "mean_difference": -0.223, "mean_absolute_difference_as_percent_of_the_mean_size": 0.1, "mean_absolute_difference_in_changes_between_members_as_percent_of_their_mean_size": 4.1}}}, {"quantity": "O 1s binding energy from the clean face's vacuum level, in eV", "methods_and_checks": ["Plane-wave PAW DFT in VASP 6.6.1, as the difference of total energies with and without a core hole, corrected on a surface for the hole's periodic images. Each functional takes the same structure, which r²SCAN+rVV10 in our DFT code relaxed, mostly from a learned potential's proposal. Each element's binding energies are tied to one measured line, so the functionals' agreement on their size shows little, and it's their changes between members that test them. The runs have a frozen core, and on our test molecules r²SCAN's 2p shifts of Al, Si, P and S were on average 6 to 7% larger than all-electron PySCF's, by up to 0.6 eV, and some metals' were off by as large a share or more. A small shift whose initial- and final-state parts nearly cancel can be off by a larger one. A member with unlike atoms of an element gives the sort that its note names. Unless the quantity names an element, that atom can be of another element from one member to the next, as the one that binds comes first. Outside metals each face has its own zero, its vacuum level, so a change of binding energy between faces includes that of their potentials, and spectra wouldn't show it as it stands. Members can differ in their site and coverage, and their own records have the known errors."], "members": [{"member": "Si(100)-(2×1), with one H on each dimer atom", "note": "1s of O in O2S, bonded to S, and to Si of the surface; its sort is unchecked against measurements", "r²SCAN": 536.33, "HSE06": 536.22, "PBEsol": 536.36}, {"member": "amorphous SiO₂ with 4.1 OH per nm²", "note": "1s of O in O2S, bonded to S, and to Si of the surface; its sort is unchecked against measurements", "r²SCAN": 539.01, "HSE06": 539.03, "PBEsol": 538.98}, {"member": "α-cristobalite SiO₂(101) with 2.4 OSiMe₃ and 2.4 OH per nm²", "note": "1s of O in O2S, bonded to S, and to Si of the surface; its sort is unchecked against measurements", "r²SCAN": 537.03, "HSE06": 536.98, "PBEsol": 537.01}], "agreement": {"margin": 0.1, "all methods": {"on_each_member's_sign": {"agree": 3, "disagree": 0}, "on_each_pair's_order": {"agree": 3, "disagree": 0}}, "HSE06 against r²SCAN": {"on_each_member's_sign": {"agree": 3, "disagree": 0}, "on_each_pair's_order": {"agree": 3, "disagree": 0}, "mean_difference": -0.0467, "mean_absolute_difference_as_percent_of_the_mean_size": 0.0, "mean_absolute_difference_in_changes_between_members_as_percent_of_their_mean_size": 4.9}, "PBEsol against r²SCAN": {"on_each_member's_sign": {"agree": 3, "disagree": 0}, "on_each_pair's_order": {"agree": 3, "disagree": 0}, "mean_difference": -0.00667, "mean_absolute_difference_as_percent_of_the_mean_size": 0.0, "mean_absolute_difference_in_changes_between_members_as_percent_of_their_mean_size": 2.2}}}]}